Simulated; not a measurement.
{"formula": "NaSrPd4", "space_group": "F-43m", "property": "Bader charges", "method": {"name": "r²SCAN, with Bader's analysis of the density", "program": "our DFT code", "known_error": "In our tests on over 100 crystals, our DFT code's and VASP's mean charges of an element differed by 0.01 e in the median, and by about 0.3 e at most, in perchlorates, where our DFT code's match a calculation with all the electrons."}, "notes": ["A Bader charge is not an oxidation state: in a salt it's usually smaller, and in an alloy it also counts how the atoms share the space.", "Our own script averages the atoms' charges, and gives any maximum of the density on a bond between two like atoms of a non-metal or metalloid to those atoms.", "Electrons between the atoms, as in an electride, count as an atom's unless the density has a maximum there."], "structure": {"cell": {"a": 7.695}, "sites": [["Na", "4a", 0, 0, 0], ["Sr", "4c", 0.25, 0.25, 0.25], ["Pd", "16e", 0.6253, 0.6253, 0.6253]], "relaxed_in": "r²SCAN", "starting_structure": "a calculated one from the Open Quantum Materials Database"}, "values": {"mean_charges_e": {"Na": 0.8, "Sr": 1.36, "Pd": -0.54}, "mean_basin_volumes_Å3": {"Na": 8.9, "Sr": 17.8, "Pd": 21.8}}, "ground_state": {"method": "r²SCAN", "program": "our DFT code", "energy_above_hull_meV_per_atom": 0, "magnetic_order": "none"}, "run_times": {"this_property": ["Our DFT code, r²SCAN single point with Bader charges (6 atoms, 9×9×9 k-mesh): 12 s on 4 vCPUs (Intel Xeon)."]}}